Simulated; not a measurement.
{"formula": "MnCoSb", "space_group": "Fm-3m", "property": "magnetic moments under pressure", "method": {"name": "r²SCAN, from cells of slightly less and more volume with the shape and atoms relaxed, at 0 K", "program": "dft", "known_error": "In our tests of r²SCAN on three strongly magnetic metals, the net moment's fall with pressure was within 12% of the measured one in two of them, but three times too small in YFe₂, and in 29 crystals whose d ln m/d ln V was 1 or more, another meta-GGA found no magnetic order in half, and typically differed by a factor of two in the rest."}, "notes": ["r²SCAN can give V, Cr or Mn moments that are too large, or that the real metal lacks, and may then make it far too soft. In one test, on ten metals in which a third or more of the atoms were of those elements and had at least 1 μB, three bulk moduli were 24 to 43% below the measured ones, and the rest within 18%.", "The values leave out spin–orbit coupling.", "The remaining notes are on the crystal's structure and ground state.", "r²SCAN can give a metal moments that are too large, or that the real one lacks, and can choose the wrong order.", "r²SCAN's large moments on Mn made several metals' volumes over 5% too large in our tests."], "structure": {"cell": {"a": 11.673}, "sites": [["Mn", "4a", 0, 0, 0], ["Mn", "4b", 0.5, 0.5, 0.5], ["Mn", "24d", 0, 0.25, 0.25], ["Co", "32f", 0.1222, 0.1222, 0.1222], ["Sb", "8c", 0.25, 0.25, 0.25], ["Sb", "24e", 0.2579, 0, 0]], "relaxed_in": "r²SCAN", "starting_structure": "a calculated one from the Open Quantum Materials Database"}, "values": {"log_moment_slope_with_log_volume": 0.4, "hydrostatic_bulk_modulus_GPa": 100}, "ground_state": {"method": "r²SCAN", "program": "dft", "energy_above_hull_meV_per_atom": 0, "magnetic_order": "ferrimagnetic"}, "notes_on_the_results": {"notes": ["With 2% less and more volume (steps of 0.02 in ln V), and the shape and atoms relaxed, in the same magnetic order, the pressure changes by +2.09 and −1.92 GPa, which is a bulk modulus of 100 GPa.", "The integral of the spin density's size, which is 1.70 μB per atom, changes by −0.83% when squeezed and by +0.79% when stretched, so d ln m/d ln V is 0.40. The net moment changes by −0.003 and +0.004 μB per formula unit."]}, "run_times": {"this_property": ["r²SCAN relaxation in a fixed cell, 3 runs (24 atoms, 6×6×6 k-mesh, spin-polarised): from 35 s (3 steps) to 63 s (4 steps) on 16 vCPUs (AMD EPYC), summing to 2.2 min."]}}